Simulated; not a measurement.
{"formula": "YbAlB4", "space_group": "Cmmm", "property": "optical response and colour of a metal", "method": {"name": "r²SCAN", "program": "dft", "known_error": "In our tests on 21 metals, its reflectance near 633 nm missed the measured one by 4 percentage points in the median, but by 19 to 28 in copper, TiN and AuAl₂, and in an earlier test by 38 in VN."}, "notes": ["The spectrum is that of independent particles, without local fields or spin–orbit coupling. The free electrons' damping isn't calculated, but taken as 0.1 eV. The transitions between bands are smeared by 0.1 eV, and their lifetimes, which would smooth peaks and dips, are left out.", "A reflectance is a flat surface's at normal incidence, and the colour is that of its mirror reflection in daylight. They and ε are means over polarisations. The film is free-standing and has that mean ε, and the sunlight is AM1.5G. The sphere is far smaller than the wavelength, and a value for a range is a mean over photon energy.", "Correlation, which makes the electrons of a narrow f band heavier, is left out, so the real plasma energies are probably lower. r²SCAN misplaces the f levels of Yb, so the transitions from or to them are unreliable.", "The lowest plasmon is taken as the first energy at which ε₁ rises through zero with an ε₂ under 2, or under 5 if that zero is sharp. The strongest peak of energy loss can lie far higher. Over 8 eV ε₁ often grazes zero, so the plasmon can be many eV wide, and another zero could have counted. Its energy hasn't been tested against measurement.", "The remaining notes are on the crystal's structure and ground state.", "r²SCAN binds trivalent Yb too weakly, by about 0.6 eV for each Yb atom beyond its usual error, and divalent YbCl₂ by 0.4, in our tests against measurement. It also puts Yb's filled 4f levels too high, which narrows the gap of a compound of divalent Yb or closes it."], "values": {"unscreened_plasma_energy_of_free_electrons_eV": 3.34, "least_unscreened_plasma_energy_over_polarisations_eV": 2.26, "polarisation_of_plasmon_and_onset": "along c", "lowest_plasmon_eV": 19.82, "interband_onset_eV": null, "reflectance_percent": {"450 nm": 38, "550 nm": 45, "633 nm": 49, "650 nm": 50}, "permittivity_at_633_nm": {"ε1": 0.96, "ε2": 11}, "interband_ε2": {"0.5 eV": 50, "0.75 eV": 31, "1 eV": 41, "1.25 eV": 26, "1.5 eV": 14, "2 eV": 11, "3 eV": 9.1, "5 eV": 8.6}, "colour_CIELAB": {"L*": 73, "a*": 1, "b*": 8, "C*": 8}, "sunlight_absorbed_by_an_opaque_piece_percent": 48, "daylight_through_a_10_nm_film_percent": 40, "width_of_hyperbolic_range_eV": 0.0, "absorption_of_a_small_sphere_in_water_um2_per_um3": {"400 to 700 nm": 19, "700 to 1350 nm": 5.9}, "mean_interband_ε2_from_800_to_2500_nm": 31}, "structure": {"cell": {"a": 7.324, "b": 9.351, "c": 3.469}, "sites": [["Yb", "4i", 0, 0.1994, 0], ["Al", "4g", 0.3175, 0, 0], ["B", "4h", 0.1201, 0, 0.5], ["B", "4j", 0, 0.4075, 0.5], ["B", "8q", 0.2226, 0.3401, 0.5]], "relaxed_in": "r²SCAN", "starting_structure": "a calculated one from the Materials Project"}, "ground_state": {"method": "r²SCAN", "program": "dft", "energy_above_hull_meV_per_atom": 0, "magnetic_order": "none"}, "notes_on_the_results": {"notes": ["The free electrons' plasma energy is 3.34 eV (2.6 along a, 2.3 along b and 4.6 along c). The plasmon is given for light polarised along c, where the crystal conducts best. That polarisation's ε₁ first rises through zero at 0.90 eV, but with an ε₂ of 44 that is too damped to count as a plasmon. The lowest zero that is sharp, or has little loss, is the plasmon at 19.82 eV.", "Up to 8 eV, the mean ε₂ of the transitions between bands has a local peak of 44 at 1.0 eV. For light polarised along c, the ε₂ of the transitions between bands is already over 1 at 0.3 eV, the lowest energy that is looked at, so no onset is given. A clear window, in which it stays under 1 just above the plasmon, is looked for only where the plasmon lies under 5 eV.", "At 633 nm, by axis, ε is 6.9 + 12i along a, 6.1 + 12i along b and −10 + 9.8i along c. Depending on the polarisation, it reflects 39% along a, 40% along b and 68% along c, a contrast of 29 points.", "The absorption of a small sphere of it in water has no strong, clear peak between 0.5 and 5 eV, but rises to 39 μm² per μm³ by 5 eV. The sphere's plasmon needs ε₁ near −3.5 and a small ε₂.", "From 1.26 eV to 2.89 eV, ε₁ is negative for one polarisation and positive for another, and that is the widest of several such stretches. But to count as hyperbolic it has to be larger in size than ε₂ in both, and no such range is 0.05 eV wide. Within that stretch it comes nearest at 1.80 eV, where ε is 7.1 + 12i along a, 6.3 + 12i along b and −13 + 10i along c.", "The remaining notes are on the crystal's structure and ground state.", "Spin–orbit coupling takes the ground state's density of states at the Fermi level from 0.31 to 0.46 per eV per atom."]}, "run_times": {"this_property": ["r²SCAN single point with independent-particle optics (12 atoms, 528 k-points, 51 empty bands): 14 min on 4 vCPUs (AMD EPYC)."]}}